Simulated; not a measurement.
{"formula": "Mg2Cu6Ga5", "space_group": "Pm-3", "property": "Bader charges", "method": {"name": "r²SCAN, with Bader's analysis of the density", "program": "our DFT code", "known_error": "In our tests on over 100 crystals, our DFT code's and VASP's mean charges of an element differed by 0.01 e in the median, and by about 0.3 e at most, in perchlorates, where our DFT code's match a calculation with all the electrons."}, "notes": ["Sites are numbered by element in the order of the structure's list, and are given only where an element's atoms differ by 0.05 e or more.", "A Bader charge is not an oxidation state: in a salt it's usually smaller, and in an alloy it also counts how the atoms share the space.", "Our own script averages the atoms' charges, and gives any maximum of the density on a bond between two like atoms of a non-metal or metalloid to those atoms.", "Electrons between the atoms, as in an electride, count as an atom's unless the density has a maximum there."], "structure": {"cell": {"a": 8.201}, "sites": [["Mg", "6f", 0.3186, 0, 0.5], ["Cu", "6e", 0.2247, 0, 0], ["Cu", "12k", 0.5, 0.2428, 0.3356], ["Ga", "1b", 0.5, 0.5, 0.5], ["Ga", "6g", 0.1633, 0.5, 0], ["Ga", "8i", 0.218, 0.218, 0.218]], "relaxed_in": "r²SCAN", "starting_structure": "a calculated one from the Materials Project"}, "values": {"mean_charges_e": {"Mg": 1.6, "Cu": -0.46, "Ga": -0.09}, "charges_of_unlike_sites_e": {"Cu1": -0.22, "Cu2": -0.58, "Ga1": 0.16, "Ga2": -0.22, "Ga3": -0.02}, "mean_basin_volumes_Å3": {"Mg": 6.1, "Cu": 14.7, "Ga": 16.6}}, "ground_state": {"method": "r²SCAN", "program": "our DFT code", "energy_above_hull_meV_per_atom": 0, "magnetic_order": "none"}, "run_times": {"this_property": ["Our DFT code, r²SCAN single point with Bader charges (39 atoms, 250 k-points): 73 s on 16 vCPUs (AMD EPYC)."]}}